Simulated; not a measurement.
{"formula": "Si2CN4", "space_group": "Aea2", "property": "a dopant's or impurity's charge states, levels and formation energy", "of": {"defect": "F on N's site", "site": ["N", "8b", 0.0282, 0.0856, 0.0553]}, "series": ["Guests on N's site in Si2CN4 (Aea2)", "F on N's site in different crystals"], "results": {"r²SCAN": {"method": {"name": "r²SCAN supercell at one k-point, searched from several starting structures in PBEsol, corrected for its size, and set against HSE06's band edges, with the energies of the states that are stable or nearly so from a larger supercell of 168 atoms", "program": "VASP 6.6.1 for the supercells and the alignment of the band edges, and our DFT code for the host's permittivities, gap in HSE06 and competing phases, with our own scripts for the search, the relaxations and the size correction", "known_error": "As it's run here, against 16 measured levels of s and p elements on a site (12 in Si or Ge), this method was 0.09 eV off on average, or 7% of the gap (34% at worst), where guessing mid-gap is 31% off. That passed our mark. It gave no value for 2 more. The tests of the method as it's run here weren't blind: the calculation, and our rules for which values count, were refined after results on those cases had been seen, though nothing was fitted to them. Formation energies were checked only for 8 interstitial 3d metals in Si, and were 0.43 eV (16%) from measured ones on average, and mostly too low.", "formation_energies": "They are VASP's, all lowered by 0.10 eV, which is our DFT code's difference from it on single points at a charge of 0, each with its own elements. That is because VASP's PAW files here are lighter."}, "values": {"host_band_gap_in_HSE06_eV": 5.77, "stable_charges": [0], "further_charges_may_be_stable": true, "transition_levels": [], "formation_energy_with_fermi_level_at_valence_band_top_eV": {"+2": 2.6, "0": 1.74}, "formation_energy_with_fermi_level_in_mid_gap_eV": 1.74, "growth_for_these_energies": {"chemical_potentials_from_elements_at_0_K_eV": {"F": -3.57, "N": 0.0}, "in_equilibrium_with": ["the phases into which the crystal would decompose, in its place", "solid Si₃N₄ from the Materials Project", "solid SiNF from our own calculations"]}}, "bader_charges": {"method": "Bader's partition of r²SCAN's density in our DFT code, on VASP's structures and spins, in units of e. They are usually much smaller than formal charges.", "by_the_cell's_charge": {"0": {"guest": -0.88, "atom_that_it_replaces": -1.81, "nearest_neighbours": [{"element": "Si", "count": 1, "mean_charge": 3.27, "in_the_perfect_crystal": 3.25}]}}}, "second_code": {"method": "Our DFT code repeated the stable states in r²SCAN as single points on VASP's structures and spins, with its own PAW files and its own energies of the elements. It then searched each for a lower electronic state, with the spin free and the atoms held. The structures, the band edges, any change in a larger supercell and any hydrogen-like estimate are taken from the first calculation, so those aren't checked.", "formation_energy_from_the_elements_in_mid_gap": {"VASP_eV": -1.73, "dft_eV": -1.83, "difference_as_percent": -5.8}, "search_by_charge": {"0": "It found no state more than 0.05 eV lower."}}}, "HSE06": {"method": {"name": "HSE06 supercell at one k-point, with the atoms relaxed from where r²SCAN left them after a search in PBEsol, and corrected for its size, with r²SCAN's changes of energy in a larger supercell of 168 atoms", "program": "Our DFT code, after the semilocal runs in VASP 6.6.1, with our own scripts for the search, the relaxations and the size correction", "known_error": "As it's run here, against 18 measured levels of s and p elements on a site (13 in Si or Ge), this method was 0.08 eV off on average, or 9% of the gap (36% at worst), and mostly too high, where guessing mid-gap is 32% off. That passed our mark. The tests of the method as it's run here weren't blind: the calculation, and our rules for which values count, were refined after results on those cases had been seen, though nothing was fitted to them."}, "values": {"host_band_gap_eV": 5.78, "stable_charges": [0], "further_charges_may_be_stable": true, "transition_levels": []}}, "DD-RSH-CAM": {"method": {"name": "DD-RSH-CAM supercell at one k-point, with the atoms relaxed from where r²SCAN left them after a search in PBEsol, and corrected for its size, with r²SCAN's changes of energy in a larger supercell of 168 atoms", "program": "Our DFT code, after the semilocal runs in VASP 6.6.1, with our own scripts for the search, the relaxations and the size correction", "known_error": "As it's run here, against 16 measured levels of s and p elements on a site (13 in Si or Ge), this method was 0.10 eV off on average, or 10% of the gap (42% at worst), and mostly too high, where guessing mid-gap is 31% off. That passed our mark. It gave no value for 2 more. The tests of the method as it's run here weren't blind: the calculation, and our rules for which values count, were refined after results on those cases had been seen, though nothing was fitted to them."}, "values": {"host_band_gap_eV": 7.46, "stable_charges": [2, 0], "further_charges_may_be_stable": true, "transition_levels": [{"charges": "+2/0", "above_valence_band_eV": 0.56, "below_conduction_band_eV": 6.89}]}}}, "agreement": "The functionals r²SCAN, HSE06 and DD-RSH-CAM disagree on whether this defect can turn positive (a donor level): in r²SCAN and HSE06 it is stable at a charge of 0; in DD-RSH-CAM at +2 and 0. A level counts here however deep it is, and needn't dope the crystal. Further charges may be stable in each. No level has a value in two of them. These results aren't independent: the hybrids start from r²SCAN's structures and spins, or from each other's, and try no other charge, and r²SCAN takes HSE06's band edges.", "formation_energy_from_the_elements_in_mid_gap": {"about": "The guest comes from its element at 0 K, and any atom that it replaces returns to its own, so no compound limits their chemical potentials. The Fermi level is in the middle of HSE06's gap, and each method has its own lowest charge there. The elements have r²SCAN's structures and magnetic orders in each method, but for weak moments and moves worth under 0.05 eV, and any change that r²SCAN found in a larger supercell is added in each. Unless it's noted otherwise, the r²SCAN and rev-vdW-DF2 values are VASP's, shifted by our DFT code's difference from it on single points in r²SCAN. The HSE06 value comes from the same code and supercells as its levels, with no dispersion forces. The rev-vdW-DF2 value comes from single points in VASP on r²SCAN's structures and spins, at each charge within 0.5 eV of the lowest in r²SCAN. HSE06's and rev-vdW-DF2's formation energies haven't been checked against measurements.", "r²SCAN": {"program": "VASP, shifted towards our DFT code", "charge": 0, "energy_eV": -1.83}, "HSE06": {"program": "our DFT code", "charge": 0, "energy_eV": -1.81, "by_charge_with_fermi_level_at_valence_band_top_eV": {"0": -1.81}}, "rev-vdW-DF2": {"program": "VASP, shifted towards our DFT code", "charge": 0, "energy_eV": -1.71}, "agreement": {"on_the_sign": "they agree", "spread_eV": 0.12, "spread_as_percent_of_the_mean_size": 7}}, "explaining_quantities": {"about": "These are for the first supercell, and the charges that came out stable, except those whose energy is only an estimate. Each functional relaxes from the last one's structure, and stops once it's predicted to gain under 8 meV more (16 in r²SCAN, after its first step), so distances may be a few hundredths of an Å off its own minimum, or still the last one's. One k-point can split bonds that should be equal, by as much as 6% for a soft centre in a narrow gap, and so a splitting of that size doesn't show a real distortion. A guest's move off its site may be false too. Orbitals are Kohn–Sham ones at the supercell's one k-point, which misses the band edges, and count from that functional's own valence-band top with no correction for the cell's charge, so they aren't transition levels. The nearest atoms needn't all be bonded.", "host_band_edges_on_r²SCAN's_structure_with_the_mean_potentials_aligned": {"r²SCAN": {"valence_band_top_eV": 0.0, "conduction_band_bottom_eV": 4.94}, "HSE06": {"valence_band_top_eV": -0.61, "conduction_band_bottom_eV": 5.17}}, "host_static_permittivity_in_r²SCAN_principal_values": [5.0, 5.1, 8.9], "r²SCAN": {"moments_and_shares": "within VASP's atomic spheres", "nearest_atoms_of_the_replaced_atom_Å": {"C": [1.21]}, "by_charge": {"0": {"nearest_atoms_Å": {"Si": [1.58]}, "guest_off_its_site_Å": 0.34, "largest_move_of_a_host_atom_Å": 1.36, "the_cell's_moment_μB": 0, "highest_filled_orbital": {"eV": -0.04, "percent_on_the_guest": 0}, "lowest_empty_orbital": {"eV": 5.05, "percent_on_the_guest": 0}}}}, "HSE06": {"moments_and_shares": "Hirshfeld's and Voronoi's, in our DFT code", "nearest_atoms_of_the_replaced_atom_Å": {"C": [1.2]}, "by_charge": {"0": {"nearest_atoms_Å": {"Si": [1.57]}, "guest_off_its_site_Å": 0.34, "largest_move_of_a_host_atom_Å": 1.35, "the_cell's_moment_μB": 0, "highest_filled_orbital": {"eV": -0.06, "percent_on_the_guest": 0}, "lowest_empty_orbital": {"eV": 5.94, "percent_on_the_guest": 0}}}}, "DD-RSH-CAM": {"moments_and_shares": "Hirshfeld's and Voronoi's, in our DFT code", "nearest_atoms_of_the_replaced_atom_Å": {"C": [1.19]}, "by_charge": {"+2": {"nearest_atoms_Å": {"C": [1.21]}, "guest_off_its_site_Å": 0.95, "largest_move_of_a_host_atom_Å": 0.72, "the_cell's_moment_μB": 0, "highest_filled_orbital": {"eV": -0.12, "percent_on_the_guest": 0}, "lowest_empty_orbital": {"eV": 6.45, "percent_on_the_guest": 17}}, "0": {"nearest_atoms_Å": {"Si": [1.55]}, "guest_off_its_site_Å": 0.35, "largest_move_of_a_host_atom_Å": 1.32, "the_cell's_moment_μB": 0, "highest_filled_orbital": {"eV": -0.07, "percent_on_the_guest": 0}, "lowest_empty_orbital": {"eV": 7.61, "percent_on_the_guest": 0}}}}}, "structure": {"host": {"relaxed_in": "r²SCAN", "relaxed_by": "our DFT code", "cell": {"a": 5.467, "b": 13.926, "c": 4.85}, "sites": [["Si", "8b", 0.097, 0.2023, 0], ["C", "4a", 0, 0, 0.0491], ["N", "8b", 0.0282, 0.0856, 0.0553], ["N", "8b", 0.1257, 0.228, 0.6543]], "starting_structure": "a calculated one from the Materials Project"}, "defect_in_r²SCAN": {"supercell_vectors_Å": [[10.935, 0.0, 0.0], [5.467, -6.963, -7.274], [5.467, 6.963, -7.274]], "the_16_nearest_atoms_from_the_guest_by_charge_Å": {"0": [["Si", 0.4, 1.53, -0.04], ["C", -0.06, -1.98, 1.46], ["N", 0.57, 1.91, -1.7], ["N", -0.84, 2.41, 0.75], ["N", 1.9, 1.78, 0.74], ["N", -0.29, -2.71, 0.56], ["N", 2.32, -0.22, -2.11], ["Si", 2.05, 1.42, -2.43], ["Si", 2.08, 1.42, 2.42], ["Si", -2.36, 2.73, 0.0], ["C", 2.56, -1.4, -2.18], ["N", -2.19, 2.4, -1.68], ["N", 0.55, 1.74, 3.16], ["N", 2.54, -0.18, 2.68], ["Si", -0.68, 2.72, 2.43], ["N", -2.99, -0.2, -2.18]]}}}, "notes": {"on all the methods": ["Charges from +2 to 0 were calculated, in a supercell of 84 atoms whose images lie 10.9 Å apart. There, at one mean-value k-point, away from Γ, VASP relaxed 61 defect structures with PBEsol, and then, with r²SCAN, the best at each charge that the defect held. A relaxation stops, often at its first step in the second functional, once it is predicted to gain under 4 meV more in the first or 8 meV in the second (16 after its first step), and that gain is counted. One that runs out of steps may have up to 50 meV left. The size correction (after Kumagai and Oba) uses a static permittivity of 5.0 to 8.9 by axis. Of the structures in PBEsol, 12 began from random distortions on the reported site, at a charge of 0. Where PBEsol left other forms near the best there, the lowest few were relaxed in r²SCAN too. Last, four in PBEsol began from the best structure of a nearby charge. That stage found no clearly lower state that is counted. Each of two sites of N had its own search through the charges. The numbers here are for the site N1, on which the defect costs least in r²SCAN, to within 0.05 eV, at a charge of 0.", "No run was made at a negative charge, since the search stops where PBEsol shows no level of the defect's own for more electrons, so such a state isn't ruled out.", "The levels on the other site are only for information, and are from r²SCAN's energies in the first supercell, counted from HSE06's valence-band top. On N2 it costs 2.10 eV more in mid-gap, and has (+2/0) at 1.97 eV; (0/−2) at 4.53 eV.", "Only the nearest neighbours are listed, so longer bonds may be left out.", "An element's sites are numbered in the order in which the structure lists them.", "Every value leaves out spin–orbit coupling, which in r²SCAN hardly changes the host's gap.", "The host was relaxed with its symmetry kept. On a coarser k-mesh that both codes took, VASP's gap with the supercell's PAW files differs from our DFT code's in HSE06 by +0.001 eV (+0.0%), and in DD-RSH-CAM by +0.026 eV (+0.4%).", "DD-RSH-CAM's share of exact exchange comes from the electronic permittivity in r²SCAN, and wasn't made self-consistent. Fitted to the screening in the random-phase approximation on r²SCAN's bands, its inverse range is 1.31 Å⁻¹.", "The search can still miss a lower structure. In 91 settled defects of a random sample, twelve further random starting structures at each charge that they held lowered the least energy at some Fermi level by over 0.1 eV in 11, in r²SCAN's first supercell. The median of those falls was 0.4 eV (17% of the gap), and the largest 1.9 eV. Counting unstable charges too, 27 of 424 states fell by over 0.1 eV. This record's values include no such further random structures.", "To scale any error here, 0.1 eV is 1.7% of this crystal's gap in HSE06. The tests and other runs of ours that the methods' notes cite mostly used earlier builds of the programs."], "on r²SCAN": ["Aligned by the mean electrostatic potential, HSE06's valence-band top lies 0.61 eV below r²SCAN's, and its conduction-band bottom 0.23 eV above r²SCAN's, whose gap is 4.94 eV with the supercell's settings. Unless it is said below, a deep level stays put while those edges move, so its depth changes by that edge's shift.", "With r²SCAN, VASP also relaxed the states that are stable or nearly so in a larger supercell, of 168 atoms whose images lie 13.9 Å apart, and corrected them likewise. That changed their energies by +0.01 eV at 0. The results include those changes, while the structures are the first cell's. Any other charge takes the change of the nearest one that was repeated. Counting from the valence-band top, the first cell alone gave no level in the gap.", "The defect is neutral at every Fermi level, with no level in the gap. No positive state was found to be stable in the gap (though the crossing (+2/0) lies only 0.43 eV inside the valence band).", "At a charge of 0, it has 1 Si at 1.58 Å, where N had 1 C at 1.20 Å and 1 Si at 1.69 Å (of which 1 C is now 2.46 Å away), and lies 0.3 Å off the site, and one C atom has moved 1.4 Å away from the defect's site.", "By these energies the crystal can't form from N₂ at 1000 K and 1 bar (−1.03 eV for N), so, of the growths that its competing phases allow, the one that needs the least of that gas is taken, whether or not it is the best. These energies put the crystal 82 meV per atom above its competing phases of other formulas, so it is taken as level with them, which narrows the chemical potentials' range or fixes them.", "With the Fermi level at the valence-band top, the formation energy is 3.29 eV at a charge of +1. By these runs that charge is never stable, and in a larger cell the defect may not keep it.", "No growth is in equilibrium with so unstable a crystal. ", "The supercell's shape and volume were held, and the strain around this F reaches its images, so the formation energies may be too high or too low.", "HSE06 often makes so wide a gap too narrow, by a few tenths of an eV or, in the widest, by over 2 eV, so levels may lie further from one edge or both than is given, and one just inside the true gap may be missed. The edges' error also passes into the formation energies of charged states, and of those with a shallow or localised carrier.", "The chemical potentials rest on energies at 0 K in r²SCAN, by our DFT code, of the elements, the host and any competing phases, each relaxed within its symmetry and searched for lower magnetic states in small cells. Those phases were picked from lists of known and predicted crystals by earlier calculations and learned potentials' estimates, so one may have been missed. Unmeasured cells that seem to be only the host with a little of the guest weren't counted.", "The formation energy depends only on the difference between the two chemical potentials, and other pairs may give the same.", "The potentials depend on a compound of which our lists have no measured structure. If it isn't really so stable, the defect would usually cost less."], "on HSE06": ["Our DFT code then relaxed the perfect cell and three of the defect's structures in HSE06, on the same lattice. The perfect cell's atoms moved by up to 0.01 Å, which gained 0.07 eV, and the defect's structures were given the same moves beforehand. The valence-band top and the gap of 5.78 eV are HSE06's by our DFT code for the crystal's own cell, whose atoms were relaxed likewise, but on a k-mesh and with its symmetry kept. That widened the gap by 0.01 eV.", "At each structure's end our DFT code searched for a lower electronic state, with the net spin free. The atoms were held in that search, so it can miss a state that is lower only once they have moved. For the states that count it found none more than 0.03 eV lower.", "With r²SCAN, VASP also relaxed the states that are stable or nearly so in a larger supercell, of 168 atoms whose images lie 13.9 Å apart, and corrected them likewise. That changed their energies by +0.01 eV at 0. HSE06 wasn't run in that cell, and its energies at those charges are given the same changes. Any other charge takes the change of the nearest one that was repeated.", "The defect is neutral at every Fermi level, with no level found in the gap. No positive state was found to be stable in the gap (though the crossing (+2/0) lies only 0.29 eV inside the valence band). No negative state was found to be stable in the gap.", "Counting from the valence-band top, the study from r²SCAN's energies, in HSE06's gap of 5.77 eV on r²SCAN's structure, has no level in the gap.", "At a charge of 0, it has 1 Si at 1.57 Å, where N had 1 C at 1.20 Å and 1 Si at 1.69 Å (of which 1 C is now 2.47 Å away), and lies 0.3 Å off the site, and one C atom has moved 1.4 Å away from the defect's site.", "At a charge of +2 it can rearrange, but the best such structure that was found misses being stable by 0.58 eV where it comes nearest: it has 1 C at 1.22 Å, where N had 1 C at 1.20 Å and 1 Si at 1.69 Å (of which 1 Si is now 2.94 Å away), and lies 0.9 Å off the site, and one Si atom has moved 0.7 Å away from the defect's site.", "The defect's own relaxation in HSE06 gained 0.02 eV at +2, 0.03 eV at +1 and 0.02 eV at 0.", "HSE06 often makes so wide a gap too narrow, by a few tenths of an eV or, in the widest, by over 2 eV, so levels may lie further from one edge or both than is given, and one just inside the true gap may be missed."], "on DD-RSH-CAM": ["Our DFT code then relaxed the perfect cell and three of the defect's structures in DD-RSH-CAM, on the same lattice. The perfect cell's atoms moved by up to 0.05 Å, which gained 0.36 eV, and the defect's structures were given the same moves beforehand. The valence-band top and the gap of 7.46 eV are DD-RSH-CAM's by our DFT code for the crystal's own cell, whose atoms were relaxed likewise, but on a k-mesh and with its symmetry kept. That widened the gap by 0.04 eV. DD-RSH-CAM's share of exact exchange falls from 100% at short range to 30% at long range, which is the inverse of the crystal's electronic permittivity, and is half way between at 0.4 Å.", "At each structure's end our DFT code searched for a lower electronic state, with the net spin free. The atoms were held in that search, so it can miss a state that is lower only once they have moved. For the states that count it found none more than 0.03 eV lower.", "With r²SCAN, VASP also relaxed the states that are stable or nearly so in a larger supercell, of 168 atoms whose images lie 13.9 Å apart, and corrected them likewise. That changed their energies by +0.01 eV at 0. DD-RSH-CAM wasn't run in that cell, and its energies at those charges are given the same changes. Any other charge takes the change of the nearest one that was repeated.", "As the Fermi level rises through the gap, the defect's charge goes from +2 to 0. (+2/0) lies 0.56 eV above the valence-band top and 6.89 eV below the conduction-band bottom. It takes more than one electron at once (negative U), and there the charge +1 lies 1.19 eV higher. No negative state was found to be stable in the gap.", "Counting from the valence-band top, the study from r²SCAN's energies, in HSE06's gap of 5.8 eV, has no level in the gap.", "At a charge of +2, it has 1 C at 1.21 Å, where N had 1 C at 1.19 Å and 1 Si at 1.69 Å (of which 1 Si is now 2.98 Å away), and lies 0.9 Å off the site, and one Si atom has moved 0.7 Å away from the defect's site. At a charge of 0, it has 1 Si at 1.55 Å, where N had 1 C at 1.19 Å and 1 Si at 1.69 Å (of which 1 C is now 2.49 Å away), and lies 0.3 Å off the site, and one C atom has moved 1.3 Å away from the defect's site.", "The defect's own relaxation in DD-RSH-CAM gained 0.12 eV at +2, 0.37 eV at +1 and 0.13 eV at 0.", "In the study in r²SCAN, the last hole at a charge of +2 is bound hardly more deeply, if at all, than one that traps itself in the perfect crystal, which gains 0.30 eV with its self-interaction avoided. So it may belong or pass to the host, and that charge may not be stable."]}, "run_times": ["HSE06 single point, with a search for lower states, in our DFT code (84 atoms): 302 s on 8 vCPUs (Intel Xeon).", "HSE06 relaxation, with a search for lower states, in our DFT code, 4 runs (84 atoms): 270 to 3,373 s each on 8 vCPUs (AMD EPYC, Intel Xeon).", "HSE06 band edges of the host in our DFT code, 2 runs (14 atoms): 19 to 24 s each on 16 vCPUs (AMD EPYC, Intel Xeon).", "HSE06 relaxation of the host's own cell in our DFT code (14 atoms): 46 s on 8 vCPUs (Intel Xeon).", "DD-RSH-CAM single point, with a search for lower states, in our DFT code (84 atoms): 333 s on 8 vCPUs (AMD EPYC).", "DD-RSH-CAM relaxation, with a search for lower states, in our DFT code, 4 runs (84 atoms): 469 to 4,132 s each on 8 vCPUs (AMD EPYC, Intel Xeon).", "DD-RSH-CAM band edges of the host in our DFT code, 2 runs (14 atoms): 31 to 50 s each on 16 vCPUs (AMD EPYC, Intel Xeon).", "DD-RSH-CAM relaxation of the host's own cell in our DFT code (14 atoms): 86 s on 8 vCPUs (AMD EPYC).", "HSE06 single point of a reference in our DFT code, 2 runs (2 atoms): 5 to 6 s each on 8 vCPUs (AMD EPYC).", "r²SCAN single point, with a search for lower states, in our DFT code, 2 runs (84 atoms): 45 to 133 s each on 8 vCPUs (AMD EPYC, Intel Xeon).", "r²SCAN single point of a reference in our DFT code, 2 runs (2 atoms): 4 to 5 s each on 8 vCPUs (AMD EPYC)."]}